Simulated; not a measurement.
{"formula": "C16H13ClO3S", "space_group": "P-1", "property": "spin–orbit splittings at the band edges", "method": {"name": "r²SCAN with spin–orbit coupling", "program": "dft", "known_error": "In our tests on 11 semiconductors with no atom heavier than tellurium, r²SCAN's split-off energies were typically 5% under the measured ones (in Carrier and Wei, arXiv:cond-mat/0403409), while its gaps are usually too narrow, and its spin splittings have had only one test against measurement (Sakano et al., arXiv:1205.3005)."}, "notes": ["The bands, and so the gap, were made self-consistent with spin–orbit coupling, with no atom moved.", "The crystal has an inversion, which with time reversal keeps every level twofold, so no band's spins are split.", "Coordinates of k are in the reciprocal axes of the conventional cell.", "The remaining notes are on the crystal's structure and ground state.", "In a crystal of molecules, the gap in r²SCAN+rVV10 was typically 35 to 45% narrower than by G₀W₀ in our tests."], "structure": {"cell": {"a": 8.018, "b": 8.811, "c": 10.494, "alpha": 83.82, "beta": 81.89, "gamma": 71.44}, "sites": [["C", "2i", 0.0094, 0.3525, 0.3183], ["C", "2i", 0.0831, 0.6913, 0.5588], ["C", "2i", 0.0942, 0.5286, 0.1803], ["C", "2i", 0.1068, 0.2696, 0.2154], ["C", "2i", 0.1174, 0.6704, 0.1245], ["C", "2i", 0.1641, 0.3821, 0.1233], ["C", "2i", 0.2164, 0.6618, 0.0043], ["C", "2i", 0.2607, 0.3771, 0.0014], ["C", "2i", 0.2874, 0.518, 0.9419], ["C", "2i", 0.2898, 0.128, 0.6621], ["C", "2i", 0.3146, 0.0331, 0.7768], ["C", "2i", 0.3779, 0.9877, 0.2542], ["C", "2i", 0.3987, 0.8931, 0.3692], ["C", "2i", 0.3923, 0.5177, 0.8116], ["C", "2i", 0.4328, 0.1662, 0.5919], ["C", "2i", 0.4802, 0.9762, 0.8206], ["H", "2i", 0.0403, 0.8206, 0.5383], ["H", "2i", 0.058, 0.6317, 0.4808], ["H", "2i", 0.0619, 0.7821, 0.171], ["H", "2i", 0.1604, 0.1725, 0.6287], ["H", "2i", 0.2263, 0.6503, 0.5633], ["H", "2i", 0.2026, 0.006, 0.8331], ["H", "2i", 0.2374, 0.7708, 0.957], ["H", "2i", 0.2867, 0.8663, 0.4256], ["H", "2i", 0.3107, 0.2666, 0.9523], ["H", "2i", 0.354, 0.6367, 0.7616], ["H", "2i", 0.3736, 0.4318, 0.7516], ["H", "2i", 0.4659, 0.5155, 0.1795], ["H", "2i", 0.4978, 0.9048, 0.9112], ["O", "2i", -0.0009, 0.5101, 0.2978], ["O", "2i", 0.0462, 0.0008, 0.2946], ["O", "2i", 0.1803, 0.0367, 0.0682], ["S", "2i", 0.1637, 0.0648, 0.203], ["Cl", "2i", 0.4015, 0.2915, 0.4519]], "relaxed_in": "r²SCAN+rVV10", "starting_structure": "a measured one from the Crystallography Open Database"}, "values": {"r²SCAN_gap_without_the_coupling_eV": 3.22, "r²SCAN_gap_with_the_coupling_eV": 3.22, "valence_top_at": "zone-boundary point k = (0.5, 0, 0)", "conduction_bottom_at": "Γ", "valence_spin_splitting_meV": 0, "valence_spin_splitting_coefficient_α_eV_Å": 0, "conduction_spin_splitting_meV": 0, "conduction_spin_splitting_coefficient_α_eV_Å": 0}, "ground_state": {"method": "r²SCAN+rVV10", "program": "dft", "energy_above_hull_meV_per_atom": 230, "magnetic_order": "none"}, "notes_on_the_results": {"notes": ["Without the coupling, neither edge is a threefold level that lies clear of the other bands, so no split-off energy is given."]}, "run_times": {"this_property": ["r²SCAN single point, 2 runs (68 atoms): 17 s (18 k-points) and 29 s (60 k-points) on 16 vCPUs (Intel Xeon).", "r²SCAN single point with band energies, 3 runs (68 atoms, 18 k-points): from 28 s (bands at 15 k-points) to 51 s (bands at 53 k-points) on 16 vCPUs (Intel Xeon), summing to 1.9 min.", "r²SCAN+SOC single point with band energies (68 atoms, 18 k-points, with a search for the band edges over many further k-points): 40 s on 16 vCPUs (Intel Xeon).", "Together these used 54 vCPU-minutes."]}}